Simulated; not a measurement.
{"formula": "BaZnSnS4", "space_group": "Fdd2", "property": "point defect", "of": {"defect": "F on S's site", "site": ["S", "16b", 0.1263, 0.4569, 0.8791]}, "method": {"name": "HSE06 supercell at one k-point, with the atoms held where r²SCAN+rVV10 left them after a search in PBEsol, and corrected for its size", "program": "VASP 6.6.1, with our DFT code for the band gap and the permittivities, and pydefect 0.10.1 for the correction"}, "notes": ["Only the nearest neighbours are listed, so longer bonds may be left out.", "The remaining notes are on the crystal's structure and ground state.", "The gap in r²SCAN+rVV10 is typically 20 to 30% too narrow, by our tests."], "caution": "Some of these results are doubtful; see the notes after them.", "values": {"host_band_gap_eV": 3.42, "stable_charges": [1, -1], "transition_levels": [{"charges": "+1/-1", "above_valence_band_eV": 2.16, "below_conduction_band_eV": 1.26}]}, "structure": {"cell": {"a": 21.391, "b": 21.868, "c": 12.689}, "sites": [["Ba", "8a", 0, 0, 0.0034], ["Ba", "8a", 0, 0, 0.5], ["Ba", "16b", 0.001, 0.2482, 0.0019], ["Zn", "16b", 0.0723, 0.1253, 0.2143], ["Zn", "16b", 0.1115, 0.1246, 0.7501], ["Sn", "16b", 0.0701, 0.375, 0.2917], ["Sn", "16b", 0.1132, 0.3757, 0.752], ["S", "16b", 0.0277, 0.3759, 0.6327], ["S", "16b", 0.0327, 0.124, 0.8718], ["S", "16b", 0.0457, 0.1261, 0.3886], ["S", "16b", 0.0482, 0.3742, 0.1083], ["S", "16b", 0.1248, 0.4573, 0.3776], ["S", "16b", 0.1263, 0.4569, 0.8791], ["S", "16b", 0.125, 0.0431, 0.1294], ["S", "16b", 0.1245, 0.0432, 0.6266]], "relaxed_in": "r²SCAN+rVV10", "starting_structure": "a measured one from the Crystallography Open Database"}, "ground_state": {"method": "r²SCAN+rVV10", "program": "our DFT code", "energy_above_hull_meV_per_atom": 10, "magnetic_order": "none"}, "notes_on_the_results": {"notes": ["Charges from +1 to −1 were calculated, in a supercell of 56 atoms whose images lie 12.4 Å apart. There, at one mean-value k-point, away from Γ, VASP relaxed 15 defect structures with PBEsol, and then, with r²SCAN+rVV10, the best at each charge that the defect held. A relaxation stops, often at its first step in the second functional, once it is predicted to gain under 4 meV more in the first or 8 meV in the second, and that gain is counted. One that runs out of steps may have up to 50 meV left. The size correction (after Kumagai and Oba) uses a static permittivity of 7.5 to 9.1 by axis. Of three sites it is on the one that is lowest at a charge of +1, by 0.00 and 0.20 eV in PBEsol. Its other charges were started only there, and on another site its levels may differ. Of the eight sites that S has, only three were calculated.", "VASP then ran HSE06 on three of the defect's structures and on the perfect cell, with the atoms held. Those are the states that were stable in r²SCAN or might become so, and the hybrid hasn't tested any other charge. The valence-band top is the perfect cell's highest level, moved by r²SCAN's step from its k-point to the true top, and the gap of 3.4 eV is HSE06's by our DFT code. These values leave out spin–orbit coupling, which narrows the ground state's gap by 0.02 eV.", "As the Fermi level rises through the gap, the defect's charge goes from +1 to −1. (+1/−1) lies 2.16 eV above the valence-band top and 1.26 eV below the conduction-band bottom. It takes more than one electron at once (negative U), and there the charge 0 lies 0.20 eV higher.", "Counting from the valence-band top, the study from r²SCAN+rVV10's energies, in the same gap, has (+1/−1) at 2.00 eV.", "At a charge of +1, it has 1 Sn at 2.01 Å and 1 Ba at 3.11 Å, where S had 1 Zn at 2.38 Å, 1 Sn at 2.42 Å and 2 Ba at 3.26 Å (of which 1 Ba is now 3.51 Å away and 1 Zn is now 3.35 Å away), and lies 0.6 Å off the site, and one Zn atom has moved 0.8 Å away from the defect's site. At a charge of −1, it has 1 Sn at 2.22 Å and 2 Ba at 2.72 to 3.05 Å, where S had 1 Zn at 2.38 Å, 1 Sn at 2.42 Å and 2 Ba at 3.26 Å (of which 1 Zn is now 4.43 Å away and 1 Sn is now 3.37 Å away), and lies 1.5 Å off the site, and one Zn atom has moved 1.0 Å away from the defect's site.", "HSE06 often makes so wide a gap too narrow, by a few tenths of an eV or, in the widest, by over 2 eV, so levels may lie further from one edge or both than is given, and one just inside the true gap may be missed."], "on_the_method": {"known_error": "Twenty donors' levels were 0.13 eV from measured ones on average, but the eight deeper than 0.1 eV were 0.3 off and the worst 1.2."}}, "run_times": {"this_property": ["Our DFT code, r²SCAN single point, 2 runs (56 atoms): 15 s (2×2×2 k-mesh) and 43 s (3×3×3 k-mesh) on 16 vCPUs (AMD EPYC).", "Our DFT code, r²SCAN single point with band energies, 2 runs (56 atoms, 2×2×2 k-mesh): 27 s (bands at 4 k-points) and 60 s (bands at 35 k-points) on 16 vCPUs (AMD EPYC).", "Our DFT code, HSE06 single point with band energies (56 atoms, 4 k-points, bands at 1 k-point): 11 min on 32 vCPUs (Intel Xeon).", "Our DFT code, r²SCAN single point with band energies (56 atoms, 3×3×3 k-mesh, bands at 4 k-points): 83 s on 16 vCPUs (Intel Xeon).", "Our DFT code, r²SCAN DFPT Γ-point phonons, permittivity and Born charges with their ground state (56 atoms, 16 k-points, further k-points of its own for the field's response): 20 min on 16 vCPUs (Intel Xeon).", "pydefect, finite-size charge corrections, 15 runs: 2 to 3 s each on 4 vCPUs, summing to 32 s.", "Its runs, timed or not, include those on the perfect crystal, and the semilocal search for the defect's structures."]}}